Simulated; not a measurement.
{"formula": "BiMn3O8", "space_group": "P4_332", "property": "band gap and magnetic moments under pressure", "method": {"name": "r²SCAN+U (U = 1.7 eV on Mn), from cells of slightly less and more volume with the shape and atoms relaxed, at 0 K", "program": "dft", "known_error": "In our tests of r²SCAN on nine mostly stiff crystals without moments, the gap's dE/d ln V was on average 1.0 eV from the measured one and its dE/dP 7 meV per GPa, though a soft crystal's error per GPa can be many times that, and those tests say nothing of a magnet's slopes."}, "notes": ["The slopes leave out spin–orbit coupling, which can change them.", "The remaining notes are on the crystal's structure and ground state.", "In our tests on oxides, the gap in r²SCAN with a U missed measured ones by 0.5 eV on average, and was about as often too wide as too narrow.", "r²SCAN+U can choose the wrong magnetic order, or give one to a crystal that really has none."], "caution": "Some of these results are doubtful; see the notes after them.", "values": {"gap_slope_with_pressure_meV_per_GPa": 0.6, "gap_slope_with_log_volume_eV": -0.06, "least_direct_gap_slope_with_log_volume_eV": -3.72, "log_moment_slope_with_log_volume": 0.57, "hydrostatic_bulk_modulus_GPa": 97.1}, "structure": {"cell": {"a": 8.473}, "sites": [["Bi", "4a", 0.125, 0.125, 0.125], ["Mn", "12d", 0.125, 0.5983, 0.6517], ["O", "8c", 0.3761, 0.3761, 0.3761], ["O", "24e", 0.0707, 0.8617, 0.097]], "relaxed_in": "r²SCAN+U (U = 1.7 eV on Mn)", "starting_structure": "a calculated one from the Alexandria database"}, "ground_state": {"method": "r²SCAN+U", "program": "dft", "energy_above_hull_meV_per_atom": 123, "band_gap_eV": 0.99, "band_gap_with_spin_orbit_eV": 0.99, "magnetic_order": "ferromagnetic"}, "notes_on_the_results": {"notes": ["With 2% less and more volume (steps of 0.02 in ln V), and the shape and atoms relaxed, in the same magnetic order, the pressure changes by +2.01 and −1.88 GPa, which is a bulk modulus of 97.1 GPa.", "The r²SCAN+U gap changes by +1 meV when squeezed and by −2 meV when stretched, so dE/d ln V is −0.06 eV and dE/dP is 0.6 meV per GPa.", "The least direct gap changes by +75 meV when squeezed and by −74 meV when stretched, so its dE/d ln V is −3.72 eV and its dE/dP is 38.3 meV per GPa.", "The integral of the spin density's size, which is 0.85 μB per atom, changes by −1.10% when squeezed and by +1.17% when stretched, so d ln m/d ln V is 0.57. The net moment doesn't change.", "A slope of under 1 eV in the volume is within the method's error, so even its sign is unsure."]}, "run_times": {"this_property": ["r²SCAN+U relaxation in a fixed cell, 3 runs (48 atoms, 5×5×5 k-mesh, spin-polarised): from 62 s (1 step) to 2.9 min (4 steps) on 16 vCPUs (Intel Xeon), summing to 5.8 min.", "r²SCAN+U single point with band energies, 3 runs (48 atoms, 5×5×5 k-mesh, spin-polarised): from 44 s (bands at 8 k-points) to 75 s (bands at 9 k-points) on 16 vCPUs (Intel Xeon), summing to 3.1 min.", "Together these used 2.4 vCPU-hours."]}}